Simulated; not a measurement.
{"formula": "KSb", "space_group": "P2_1/c", "property": "relaxed structure and ground state", "method": {"name": "PBE0", "program": "dft", "in_general": "The crystal is relaxed with density functional theory in a plane-wave PAW code, using PBE0, a hybrid functional with a quarter of exact exchange, with spin. DFT starts from a learned potential's guess (PET-MAD or PET-OMat) where that lies near the starting structure, and from the starting structure too where the guess goes far. A few collinear magnetic orders are tried wherever a moment survives, and the relaxation keeps the starting symmetry unless such an order lowers it. All this is at 0 K, for perfectly ordered crystals, without zero-point energy, spin–orbit coupling, a Hubbard U or long-range dispersion forces. Here r²SCAN relaxes each crystal first and searches its magnetic orders. PBE0 then relaxes it again on a coarser k-mesh, and its energy is corrected to the usual mesh by the change that r²SCAN shows between the two. In HSE06, where we tested it, that leaves an error of about 2 meV per atom in an insulator, and up to 20 in a metal. Where both functionals give a crystal no moments and a gap of over 0.15 eV, and r²SCAN shows that the coarser mesh displaces its structure, that is corrected in the same way."}, "structure": {"cell": {"a": 7.273, "b": 6.972, "c": 13.518, "beta": 115.28}, "sites": [["K", "4e", 0.2188, 0.1023, 0.3307], ["K", "4e", 0.2423, 0.6654, 0.5329], ["Sb", "4e", 0.323, 0.1652, 0.6245], ["Sb", "4e", 0.3234, 0.6014, 0.2857]], "relaxed_in": "PBE0", "starting_structure": "a measured one from the Crystallography Open Database", "before_relaxation": {"space_group": "P2_1/c", "cell": {"a": 7.156, "b": 6.917, "c": 13.355, "beta": 115.17}, "sites": [["K", "4e", 0.2189, 0.101, 0.3318], ["K", "4e", 0.2395, 0.6668, 0.5317], ["Sb", "4e", 0.3191, 0.1662, 0.6231], ["Sb", "4e", 0.3222, 0.6009, 0.2865]]}}, "values": {"volume_Å3_per_atom": 38.74, "density_g_per_cm3": 3.45, "formation_energy_eV_per_atom": -0.52, "band_gap_eV": 1.83, "least_direct_gap_eV": 1.84, "magnetic_order": "none"}, "measured": ["Measured at an unlisted temperature: a = 7.156 Å, b = 6.917 Å, c = 13.355 Å and β = 115.17° (Zeitschrift für Kristallographie 155, 307, 1981; COD 8103558). The relaxed volume is 3.6% larger. In the measured cell, the relaxed fractional coordinates put every atom within 0.03 Å of its measured place."], "notes_on_the_results": {"notes": ["Relaxed KSb: space group P2_1/c, 16 atoms in the primitive cell, 38.74 Å³ per atom, 3.45 g/cm³", "Neighbours: K1 has 6 Sb at 3.57 to 3.74 Å and 2 K at 3.90 and 4.05 Å [1 more Sb at 4.25 Å]. K2 has 6 Sb at 3.58 to 3.92 Å and 3 K (1 at 3.90, 1 at 3.98 and 1 at 4.05 Å) [1 more Sb at 4.35 Å]. Sb1 has 2 Sb at 2.84 and 2.86 Å (110° apart) and 6 K at 3.57 to 3.92 Å [1 more K at 4.35 Å]. Sb2 has 2 Sb at 2.84 and 2.86 Å (114° apart) and 6 K at 3.57 to 3.68 Å [1 more K at 4.25 Å].", "Formation energy: −0.520 eV per atom, from bcc K (space group Im-3m) and rhombohedral Sb (space group R-3m).", "Magnetism: no moments.", "r²SCAN had relaxed the crystal to 38.58 Å³ per atom.", "Band gap (PBE0): 1.83 eV, indirect, from a point near k = (0.09, 0, 0.21) to a point near k = (0.25, 0, −0.03). At their nearest, the two edges' k-points lie 0.15 Å⁻¹ apart. The least direct gap is 1.84 eV, at a point near k = (0.22, 0, 0). On this structure r²SCAN's gap is 0.94 eV, and its least direct gap is 0.96 eV. Here k is in the reciprocal axes of the conventional cell."]}, "run_times": {"this_calculation": ["r²SCAN single point, 2 runs (16 atoms, 18 k-points): 19 s and 45 s (spin-polarised) on 4 vCPUs (Intel Xeon).", "r²SCAN single point (16 atoms, 96 k-points): 10 s on 16 vCPUs (AMD EPYC).", "r²SCAN relaxation, 2 runs (16 atoms): 8 s (60 k-points, 2 steps) and 9 s (18 k-points, 8 steps) on 16 vCPUs (AMD EPYC).", "PBE0 relaxation (16 atoms, 18 k-points, 4 steps): 58 s on 32 vCPUs (AMD EPYC).", "r²SCAN single point with band energies, 3 runs (16 atoms, 18 k-points): from 6 s (bands at 30 k-points) to 24 s (bands at 40 k-points) on 16 vCPUs, summing to 49 s.", "PBE0 single point with band energies (16 atoms, 24 k-points, bands at 3 k-points): 28 s on 32 vCPUs (AMD EPYC).", "Together these used 70 vCPU-minutes."]}}